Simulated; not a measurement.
{"material": "amorphous Hf₀.₈Al₀.₂O₁.₉ on 3C-SiC", "family": "amorphous insulators on silicon, germanium and other cubic channels", "design": {"channel": "3C-SiC", "host": "Hf", "guest": "Al", "share": 0.2, "nitrogen": 0}, "what": "one periodic stack of amorphous Hf₀.₈Al₀.₂O₁.₉ and 3C-SiC(001), with two interfaces", "formula": "Al6Hf24C60O77Si70", "method": "A stack is periodic, with two abrupt interfaces on 3C-SiC(001), and has no native oxide, interlayer, hydrogen or fixed charge. Both of the channel's faces end in Si. The insulator has just enough extra anions to take the electrons of the faces' cut bonds. The insulator was melted and quenched between the faces by the learned potential PET-MAD, with every mass set to 25 u, under restraints that keep the channel whole, its back bonds free of anions, the anions apart and the film unpolarised. Then r²SCAN relaxed it for up to about eight steps at one k-point, with the channel's inner planes held, and lined up the two sides by the potentials at their atoms. The insulator's edges are medians over 6 cells of the glass alone, which PET-MAD quenched and r²SCAN relaxed. They are from PBE0 with 1/ε∞ of exact exchange, in one snapshot of PET-MAD's zero-point and 300 K vibrations. The channel's edges are HSE06's at r²SCAN's lattice, with the valence edge raised as spin–orbit coupling raises r²SCAN's. The code is our DFT code, but for the channel's lattice and spin–orbit shift and the glass's ε∞, which are VASP's.", "check_against_measurements": {"summary": "This method failed its check, against internal photoemission from one group on 12 channels and photoemission from seven groups on silicon. Between channels, a change in the insulator's conduction edge over the channel's valence edge was 0.68 eV off (root mean square), where 0.5 was allowed and predicting no change gives 0.70. A change of insulator was 0.69 eV off for electrons, against 0.64, and 0.87 for holes, against 0.92. Without silica, both were about twice as far off as predicting no change. Against internal photoemission, the conduction edges of insulators other than silica lay 0.5 eV too low on silicon, on average, and 0.5 eV too high on germanium. Barriers for holes were 0.7 eV too high on average, and Al₂O₃'s and HfO₂'s on silicon 0.9 to 2.3 eV too high. Nine of the alloy channels weren't compared, SiGe among them. The channel's gap, which the barrier for electrons subtracts, is unchecked, as are the density, the permittivity and the bonds.", "properties": {}}, "caveats": ["The potential feels no long-range field, and it sets where the ions near the interface end up, and so the interface's dipole. Melting eight pairs again in r²SCAN moved their mean barriers by up to 0.7 eV, and the standard errors leave that out.", "A stack has a gap if r²SCAN gives it over 0.3 eV at its one k-point. The others are averaged in, and the mean is unsound if they are the majority.", "By our own rule, a cell is partly crystallised if its cations' strongest Bragg peak is over half a perfect crystal's. Glassy ones have 0.15 to 0.4 of it, and some lie between.", "The hybrid's gaps of these glasses can miss those of real films by about 2 eV either way. Silica's is 9.9 eV against a measured 8.9 (Afanas'ev and Stesmans, 2000)."], "this_stack": {"electron_barrier_ev": 2.275, "hole_barrier_ev": 1.894, "r2scan_gap_at_one_k_point_ev": 2.627}, "mean_of_all_stacks": {"electron_barrier_ev": 2.66, "hole_barrier_ev": 1.508, "percent_with_a_gap": 100.0}, "partly_crystallised": false, "strongest_bragg_peak_of_the_cations": 0.292, "mean_atom_of_the_channel_faces": {"bonds_to_insulator_anions": 2.15, "bonds_to_insulator_cations": 0.05, "bonds_along_the_face": 0.0, "share_with_under_four_bonds": 0.0}, "largest_force_left_ev_angstrom": 0.093, "quench_ps": 13.8, "structure_from_learned_potential": {"lattice_angstrom": [[8.708, 4.354, 0.0], [-4.354, 8.708, 0.0], [0.0, 0.0, 32.176]], "sites_fractional": [["Si", 0.0294, 0.0072, 0.4165], ["Si", 0.3165, 0.1027, 0.4009], ["Si", 0.224, 0.4005, 0.4122], ["Si", 0.5047, 0.5012, 0.4018], ["Si", 0.4002, 0.801, 0.4014], ["Si", 0.6784, 0.895, 0.4045], ["Si", 0.593, 0.1928, 0.3993], ["Si", 0.8708, 0.2987, 0.4065], ["Si", 0.7831, 0.5956, 0.4019], ["Si", 0.0786, 0.7075, 0.4159], ["C", 0.2537, 0.2555, 0.3728], ["C", 0.3507, 0.9497, 0.369], ["C", 0.4478, 0.6494, 0.37], ["C", 0.5508, 0.3489, 0.3696], ["C", 0.6487, 0.0441, 0.3693], ["C", 0.7425, 0.7519, 0.371], ["C", 0.8415, 0.4473, 0.3702], ["C", 0.9532, 0.1524, 0.3763], ["C", 0.0499, 0.8534, 0.3741], ["C", 0.1448, 0.5485, 0.3794], ["Si", 0.0995, 0.2024, 0.3398], ["Si", 0.1948, 0.8987, 0.3383], ["Si", 0.2925, 0.5989, 0.3396], ["Si", 0.3988, 0.3014, 0.337], ["Si", 0.4996, 0.9983, 0.3358], ["Si", 0.5973, 0.7004, 0.3366], ["Si", 0.6986, 0.399, 0.336], ["Si", 0.8052, 0.098, 0.3389], ["Si", 0.9014, 0.803, 0.3396], ["Si", 0.0002, 0.4985, 0.3403], ["C", 0.15, 0.05, 0.3045], ["C", 0.45, 0.15, 0.3045], ["C", 0.35, 0.45, 0.3045], ["C", 0.65, 0.55, 0.3045], ["C", 0.55, 0.85, 0.3045], ["C", 0.85, 0.95, 0.3045], ["C", 0.75, 0.25, 0.3045], ["C", 0.05, 0.35, 0.3045], ["C", 0.95, 0.65, 0.3045], ["C", 0.25, 0.75, 0.3045], ["Si", 0.0, 0.0, 0.2706], ["Si", 0.3, 0.1, 0.2706], ["Si", 0.2, 0.4, 0.2706], ["Si", 0.5, 0.5, 0.2706], ["Si", 0.4, 0.8, 0.2706], ["Si", 0.7, 0.9, 0.2706], ["Si", 0.6, 0.2, 0.2706], ["Si", 0.9, 0.3, 0.2706], ["Si", 0.8, 0.6, 0.2706], ["Si", 0.1, 0.7, 0.2706], ["C", 0.25, 0.25, 0.2368], ["C", 0.35, 0.95, 0.2368], ["C", 0.45, 0.65, 0.2368], ["C", 0.55, 0.35, 0.2368], ["C", 0.65, 0.05, 0.2368], ["C", 0.75, 0.75, 0.2368], ["C", 0.85, 0.45, 0.2368], ["C", 0.95, 0.15, 0.2368], ["C", 0.05, 0.85, 0.2368], ["C", 0.15, 0.55, 0.2368], ["Si", 0.1, 0.2, 0.203], ["Si", 0.2, 0.9, 0.203], ["Si", 0.3, 0.6, 0.203], ["Si", 0.4, 0.3, 0.203], ["Si", 0.5, 1.0, 0.203], ["Si", 0.6, 0.7, 0.203], ["Si", 0.7, 0.4, 0.203], ["Si", 0.8, 0.1, 0.203], ["Si", 0.9, 0.8, 0.203], ["Si", 1.0, 0.5, 0.203], ["C", 0.15, 0.05, 0.1691], ["C", 0.45, 0.15, 0.1691], ["C", 0.35, 0.45, 0.1691], ["C", 0.65, 0.55, 0.1691], ["C", 0.55, 0.85, 0.1691], ["C", 0.85, 0.95, 0.1691], ["C", 0.75, 0.25, 0.1691], ["C", 0.05, 0.35, 0.1691], ["C", 0.95, 0.65, 0.1691], ["C", 0.25, 0.75, 0.1691], ["Si", 0.0, 0.0, 0.1353], ["Si", 0.3, 0.1, 0.1353], ["Si", 0.2, 0.4, 0.1353], ["Si", 0.5, 0.5, 0.1353], ["Si", 0.4, 0.8, 0.1353], ["Si", 0.7, 0.9, 0.1353], ["Si", 0.6, 0.2, 0.1353], ["Si", 0.9, 0.3, 0.1353], ["Si", 0.8, 0.6, 0.1353], ["Si", 0.1, 0.7, 0.1353], ["C", 0.25, 0.25, 0.1015], ["C", 0.35, 0.95, 0.1015], ["C", 0.45, 0.65, 0.1015], ["C", 0.55, 0.35, 0.1015], ["C", 0.65, 0.05, 0.1015], ["C", 0.75, 0.75, 0.1015], ["C", 0.85, 0.45, 0.1015], ["C", 0.95, 0.15, 0.1015], ["C", 0.05, 0.85, 0.1015], ["C", 0.15, 0.55, 0.1015], ["Si", 0.0996, 0.2033, 0.0676], ["Si", 0.2032, 0.9029, 0.0664], ["Si", 0.3004, 0.6007, 0.0688], ["Si", 0.3995, 0.2994, 0.0683], ["Si", 0.4954, 0.9973, 0.0656], ["Si", 0.5992, 0.698, 0.0671], ["Si", 0.7018, 0.3974, 0.0683], ["Si", 0.8001, 0.0994, 0.0678], ["Si", 0.8997, 0.8014, 0.0677], ["Si", 0.9983, 0.5039, 0.0682], ["C", 0.1528, 0.0571, 0.0314], ["C", 0.4464, 0.1514, 0.0323], ["C", 0.3505, 0.451, 0.0356], ["C", 0.6539, 0.5451, 0.0346], ["C", 0.5436, 0.8441, 0.03], ["C", 0.8496, 0.95, 0.0331], ["C", 0.7508, 0.2479, 0.0337], ["C", 0.047, 0.3561, 0.0345], ["C", 0.95, 0.6544, 0.0332], ["C", 0.2517, 0.7481, 0.0341], ["Si", 0.9983, 0.0072, 0.0006], ["Si", 0.2924, 0.1385, 0.9963], ["Si", 0.1943, 0.4207, 0.003], ["Si", 0.5071, 0.4811, 0.0028], ["Si", 0.3994, 0.7595, 0.9957], ["Si", 0.6991, 0.8963, 0.9998], ["Si", 0.6019, 0.193, 0.0007], ["Si", 0.8998, 0.3027, 0.0009], ["Si", 0.8003, 0.5993, 0.0008], ["Si", 0.1009, 0.7086, 0.0009], ["O", 0.8503, 0.4509, 0.977], ["O", 0.2964, 0.7257, 0.5314], ["O", 0.4658, 0.6159, 0.9762], ["O", 0.3845, 0.2332, 0.7288], ["O", 0.4061, 0.2167, 0.6371], ["O", 0.5551, 0.3383, 0.7942], ["O", 0.3275, 0.0705, 0.9522], ["Hf", 0.2221, 0.2594, 0.6118], ["Al", 0.287, 0.5645, 0.7708], ["O", 0.1835, 0.9428, 0.5085], ["Hf", 0.9991, 0.0511, 0.8314], ["O", 0.3483, 0.3401, 0.567], ["Hf", 0.1628, 0.1478, 0.4991], ["O", 0.9496, 0.1544, 0.9766], ["O", 0.36, 0.1926, 0.4992], ["O", 0.8067, 0.6646, 0.5948], ["O", 0.5316, 0.8829, 0.786], ["O", 0.9937, 0.5765, 0.6571], ["O", 0.1064, 0.6316, 0.4695], ["O", 0.9004, 0.3872, 0.4473], ["O", 0.6332, 0.3338, 0.58], ["Hf", 0.1995, 0.6536, 0.662], ["O", 0.7296, 0.218, 0.4286], ["Hf", 0.5077, 0.8091, 0.6147], ["O", 0.7148, 0.6357, 0.8033], ["O", 0.8727, 0.0264, 0.6842], ["O", 0.6952, 0.8663, 0.6359], ["O", 0.2558, 0.395, 0.7844], ["Hf", 0.3581, 0.092, 0.691], ["O", 0.9693, 0.0991, 0.4586], ["Hf", 0.0387, 0.3887, 0.7698], ["O", 0.1034, 0.8295, 0.6864], ["O", 0.0825, 0.5906, 0.7787], ["O", 0.6511, 0.0461, 0.9766], ["O", 0.1917, 0.0608, 0.4318], ["O", 0.0056, 0.9328, 0.6097], ["O", 0.7381, 0.6749, 0.4966], ["Hf", 0.8158, 0.8907, 0.5828], ["O", 0.1682, 0.7029, 0.6002], ["Hf", 0.8828, 0.8057, 0.4892], ["Hf", 0.9865, 0.5698, 0.5908], ["O", 0.9777, 0.7692, 0.5441], ["O", 0.5356, 0.8469, 0.4273], ["O", 0.9562, 0.3535, 0.6112], ["O", 0.4581, 0.1457, 0.4254], ["O", 0.492, 0.6163, 0.5949], ["O", 0.6983, 0.2153, 0.51], ["O", 0.9937, 0.2598, 0.5208], ["O", 0.6263, 0.8155, 0.5602], ["O", 0.3568, 0.9304, 0.5988], ["O", 0.3204, 0.936, 0.7311], ["Hf", 0.4514, 0.7724, 0.7318], ["O", 0.2764, 0.7651, 0.4333], ["O", 0.2416, 0.6245, 0.7202], ["O", 0.307, 0.7377, 0.7855], ["Hf", 0.0118, 0.4553, 0.4935], ["O", 0.3485, 0.8991, 0.8692], ["Al", 0.3923, 0.2713, 0.7823], ["Hf", 0.6621, 0.608, 0.5495], ["O", 0.1571, 0.3444, 0.4564], ["O", 0.0432, 0.8562, 0.449], ["O", 0.644, 0.5454, 0.4268], ["O", 0.7166, 0.3385, 0.6679], ["O", 0.5538, 0.3394, 0.977], ["O", 0.2304, 0.4697, 0.6263], ["O", 0.7516, 0.7475, 0.9765], ["Hf", 0.3467, 0.9376, 0.8102], ["O", 0.2385, 0.2868, 0.9765], ["O", 0.3745, 0.4548, 0.4299], ["O", 0.9073, 0.66, 0.4292], ["O", 0.568, 0.0552, 0.6769], ["O", 0.9084, 0.8126, 0.7531], ["Hf", 0.2367, 0.9386, 0.9163], ["O", 0.1465, 0.5621, 0.9771], ["O", 0.1685, 0.1227, 0.5662], ["O", 0.4964, 0.5015, 0.5207], ["Al", 0.2148, 0.7758, 0.4858], ["O", 0.8403, 0.4421, 0.74], ["Hf", 0.8329, 0.2678, 0.5614], ["Hf", 0.6543, 0.484, 0.769], ["O", 0.7691, 0.941, 0.4449], ["O", 0.0612, 0.3278, 0.7115], ["Al", 0.7165, 0.9429, 0.6852], ["O", 0.122, 0.4969, 0.5461], ["Hf", 0.1786, 0.8979, 0.5707], ["Hf", 0.9097, 0.4017, 0.6789], ["O", 0.8499, 0.4749, 0.5411], ["O", 0.404, 0.7503, 0.6678], ["Hf", 0.504, 0.3007, 0.5265], ["O", 0.6543, 0.8208, 0.7212], ["O", 0.4787, 0.5708, 0.7496], ["O", 0.1265, 0.9365, 0.7966], ["O", 0.3409, 0.1337, 0.8112], ["Al", 0.0302, 0.9815, 0.6633], ["Hf", 0.3167, 0.5506, 0.5662], ["Hf", 0.7374, 0.8278, 0.7858], ["O", 0.0716, 0.0151, 0.8869], ["Al", 0.7948, 0.0984, 0.4779], ["O", 0.8229, 0.9603, 0.8246], ["Hf", 0.1032, 0.7845, 0.7521], ["Hf", 0.6168, 0.2125, 0.6343], ["O", 0.3209, 0.8027, 0.9541], ["O", 0.0549, 0.8604, 0.9747], ["O", 0.1683, 0.1086, 0.6588], ["O", 0.8304, 0.9793, 0.5217], ["O", 0.9889, 0.2412, 0.8085], ["O", 0.7593, 0.106, 0.5974]]}, "structure_after_r2scan": {"lattice_angstrom": [[8.708, 4.354, 0.0], [-4.354, 8.708, 0.0], [0.0, 0.0, 32.176]], "sites_fractional": [["Si", 0.034, 0.0075, 0.4156], ["Si", 0.3195, 0.103, 0.4], ["Si", 0.2267, 0.401, 0.4127], ["Si", 0.5079, 0.5024, 0.4023], ["Si", 0.4016, 0.8, 0.4008], ["Si", 0.679, 0.8918, 0.4048], ["Si", 0.5955, 0.1927, 0.3993], ["Si", 0.8759, 0.2986, 0.4076], ["Si", 0.7866, 0.5967, 0.4019], ["Si", 0.086, 0.7048, 0.4159], ["C", 0.2558, 0.2559, 0.3728], ["C", 0.3522, 0.9491, 0.3688], ["C", 0.45, 0.6488, 0.3698], ["C", 0.5534, 0.3496, 0.3701], ["C", 0.6512, 0.0428, 0.3699], ["C", 0.744, 0.7515, 0.371], ["C", 0.844, 0.4468, 0.3712], ["C", 0.9561, 0.1527, 0.3763], ["C", 0.0519, 0.8531, 0.3748], ["C", 0.1468, 0.5479, 0.3794], ["Si", 0.101, 0.2028, 0.3398], ["Si", 0.196, 0.8991, 0.3382], ["Si", 0.294, 0.5984, 0.3397], ["Si", 0.4005, 0.3022, 0.3373], ["Si", 0.5013, 0.9981, 0.3359], ["Si", 0.5984, 0.7006, 0.3365], ["Si", 0.7006, 0.3995, 0.3364], ["Si", 0.8067, 0.0986, 0.3391], ["Si", 0.9025, 0.803, 0.3397], ["Si", 0.0015, 0.4985, 0.3406], ["C", 0.15, 0.05, 0.3045], ["C", 0.45, 0.15, 0.3045], ["C", 0.35, 0.45, 0.3045], ["C", 0.65, 0.55, 0.3045], ["C", 0.55, 0.85, 0.3045], ["C", 0.85, 0.95, 0.3045], ["C", 0.75, 0.25, 0.3045], ["C", 0.05, 0.35, 0.3045], ["C", 0.95, 0.65, 0.3045], ["C", 0.25, 0.75, 0.3045], ["Si", 0.0, 0.0, 0.2706], ["Si", 0.3, 0.1, 0.2706], ["Si", 0.2, 0.4, 0.2706], ["Si", 0.5, 0.5, 0.2706], ["Si", 0.4, 0.8, 0.2706], ["Si", 0.7, 0.9, 0.2706], ["Si", 0.6, 0.2, 0.2706], ["Si", 0.9, 0.3, 0.2706], ["Si", 0.8, 0.6, 0.2706], ["Si", 0.1, 0.7, 0.2706], ["C", 0.25, 0.25, 0.2368], ["C", 0.35, 0.95, 0.2368], ["C", 0.45, 0.65, 0.2368], ["C", 0.55, 0.35, 0.2368], ["C", 0.65, 0.05, 0.2368], ["C", 0.75, 0.75, 0.2368], ["C", 0.85, 0.45, 0.2368], ["C", 0.95, 0.15, 0.2368], ["C", 0.05, 0.85, 0.2368], ["C", 0.15, 0.55, 0.2368], ["Si", 0.1, 0.2, 0.203], ["Si", 0.2, 0.9, 0.203], ["Si", 0.3, 0.6, 0.203], ["Si", 0.4, 0.3, 0.203], ["Si", 0.5, 1.0, 0.203], ["Si", 0.6, 0.7, 0.203], ["Si", 0.7, 0.4, 0.203], ["Si", 0.8, 0.1, 0.203], ["Si", 0.9, 0.8, 0.203], ["Si", 1.0, 0.5, 0.203], ["C", 0.15, 0.05, 0.1691], ["C", 0.45, 0.15, 0.1691], ["C", 0.35, 0.45, 0.1691], ["C", 0.65, 0.55, 0.1691], ["C", 0.55, 0.85, 0.1691], ["C", 0.85, 0.95, 0.1691], ["C", 0.75, 0.25, 0.1691], ["C", 0.05, 0.35, 0.1691], ["C", 0.95, 0.65, 0.1691], ["C", 0.25, 0.75, 0.1691], ["Si", 0.0, 0.0, 0.1353], ["Si", 0.3, 0.1, 0.1353], ["Si", 0.2, 0.4, 0.1353], ["Si", 0.5, 0.5, 0.1353], ["Si", 0.4, 0.8, 0.1353], ["Si", 0.7, 0.9, 0.1353], ["Si", 0.6, 0.2, 0.1353], ["Si", 0.9, 0.3, 0.1353], ["Si", 0.8, 0.6, 0.1353], ["Si", 0.1, 0.7, 0.1353], ["C", 0.25, 0.25, 0.1015], ["C", 0.35, 0.95, 0.1015], ["C", 0.45, 0.65, 0.1015], ["C", 0.55, 0.35, 0.1015], ["C", 0.65, 0.05, 0.1015], ["C", 0.75, 0.75, 0.1015], ["C", 0.85, 0.45, 0.1015], ["C", 0.95, 0.15, 0.1015], ["C", 0.05, 0.85, 0.1015], ["C", 0.15, 0.55, 0.1015], ["Si", 0.1004, 0.2024, 0.0673], ["Si", 0.2034, 0.9024, 0.0664], ["Si", 0.3004, 0.6002, 0.0688], ["Si", 0.3995, 0.2995, 0.0684], ["Si", 0.496, 0.9975, 0.066], ["Si", 0.5991, 0.6978, 0.0671], ["Si", 0.7018, 0.3975, 0.0683], ["Si", 0.8001, 0.0992, 0.0677], ["Si", 0.8997, 0.801, 0.0677], ["Si", 0.9983, 0.5029, 0.0682], ["C", 0.1548, 0.0558, 0.0312], ["C", 0.4475, 0.1517, 0.0334], ["C", 0.3502, 0.4503, 0.0358], ["C", 0.6532, 0.545, 0.0349], ["C", 0.5434, 0.8443, 0.0306], ["C", 0.8495, 0.9499, 0.0337], ["C", 0.7507, 0.248, 0.0341], ["C", 0.0471, 0.3552, 0.0349], ["C", 0.9494, 0.6526, 0.0339], ["C", 0.2514, 0.7475, 0.0344], ["Si", 0.9989, 0.005, 0.0011], ["Si", 0.2965, 0.138, 0.997], ["Si", 0.1943, 0.4189, 0.0034], ["Si", 0.5064, 0.4813, 0.0032], ["Si", 0.3998, 0.76, 0.9971], ["Si", 0.6994, 0.896, 0.0007], ["Si", 0.6017, 0.193, 0.0014], ["Si", 0.8997, 0.3022, 0.0015], ["Si", 0.8002, 0.5987, 0.0014], ["Si", 0.0994, 0.7072, 0.0017], ["O", 0.8501, 0.4503, 0.9779], ["O", 0.3158, 0.7168, 0.5283], ["O", 0.4643, 0.6166, 0.9771], ["O", 0.4462, 0.2221, 0.7307], ["O", 0.4439, 0.2126, 0.6399], ["O", 0.6109, 0.3302, 0.7973], ["O", 0.3506, 0.0764, 0.9535], ["Hf", 0.2504, 0.2471, 0.613], ["Al", 0.3403, 0.5529, 0.7704], ["O", 0.2236, 0.9451, 0.506], ["Hf", 0.0438, 0.0348, 0.8305], ["O", 0.3744, 0.3389, 0.5684], ["Hf", 0.181, 0.148, 0.4969], ["O", 0.9491, 0.1536, 0.9778], ["O", 0.3726, 0.2047, 0.498], ["O", 0.8758, 0.6538, 0.595], ["O", 0.5813, 0.8707, 0.7852], ["O", 0.0403, 0.5526, 0.6642], ["O", 0.1092, 0.6299, 0.4701], ["O", 0.9062, 0.3813, 0.4497], ["O", 0.6556, 0.3017, 0.5803], ["Hf", 0.2435, 0.6492, 0.662], ["O", 0.7329, 0.2157, 0.4287], ["Hf", 0.5497, 0.7986, 0.6124], ["O", 0.7638, 0.624, 0.8051], ["O", 0.916, 0.0121, 0.6858], ["O", 0.7384, 0.8435, 0.6353], ["O", 0.3133, 0.3849, 0.7863], ["Hf", 0.4038, 0.085, 0.6924], ["O", 0.971, 0.0943, 0.4571], ["Hf", 0.0946, 0.3747, 0.7737], ["O", 0.1469, 0.8183, 0.6875], ["O", 0.1394, 0.578, 0.779], ["O", 0.6512, 0.0458, 0.9779], ["O", 0.1955, 0.062, 0.4316], ["O", 0.0493, 0.9242, 0.6112], ["O", 0.8352, 0.6094, 0.5042], ["Hf", 0.8662, 0.8752, 0.5836], ["O", 0.2098, 0.6984, 0.6006], ["Hf", 0.8997, 0.798, 0.4891], ["Hf", 0.0339, 0.5213, 0.5984], ["O", 0.0192, 0.8015, 0.5394], ["O", 0.5354, 0.8457, 0.4275], ["O", 0.0351, 0.3166, 0.6218], ["O", 0.4603, 0.1444, 0.4251], ["O", 0.5291, 0.6049, 0.5951], ["O", 0.7098, 0.2045, 0.5079], ["O", 0.0155, 0.2516, 0.5214], ["O", 0.6859, 0.784, 0.5571], ["O", 0.4043, 0.919, 0.5929], ["O", 0.3689, 0.9251, 0.732], ["Hf", 0.5002, 0.761, 0.7308], ["O", 0.2761, 0.7597, 0.4318], ["O", 0.2982, 0.6156, 0.7196], ["O", 0.3599, 0.7254, 0.7858], ["Hf", 0.0092, 0.4582, 0.4965], ["O", 0.407, 0.8946, 0.8694], ["Al", 0.4493, 0.2618, 0.784], ["Hf", 0.7137, 0.5772, 0.5552], ["O", 0.1604, 0.3455, 0.4567], ["O", 0.0525, 0.8559, 0.4507], ["O", 0.6473, 0.5496, 0.4277], ["O", 0.7686, 0.3261, 0.6686], ["O", 0.5532, 0.3392, 0.9779], ["O", 0.2611, 0.4683, 0.6249], ["O", 0.7509, 0.7471, 0.9777], ["Hf", 0.3985, 0.9267, 0.8099], ["O", 0.2379, 0.2841, 0.9771], ["O", 0.3775, 0.4568, 0.4303], ["O", 0.9121, 0.6631, 0.4286], ["O", 0.6099, 0.0377, 0.6762], ["O", 0.96, 0.7949, 0.755], ["Hf", 0.2849, 0.9441, 0.9134], ["O", 0.1468, 0.5607, 0.9781], ["O", 0.202, 0.1148, 0.5666], ["O", 0.5417, 0.4941, 0.5223], ["Al", 0.2217, 0.7737, 0.4851], ["O", 0.8962, 0.4208, 0.7448], ["Hf", 0.8447, 0.2175, 0.5561], ["Hf", 0.7073, 0.4728, 0.7703], ["O", 0.7683, 0.9261, 0.4476], ["O", 0.1186, 0.3023, 0.7176], ["Al", 0.7604, 0.9272, 0.6836], ["O", 0.1455, 0.4929, 0.5463], ["Hf", 0.2159, 0.8931, 0.568], ["Hf", 0.9658, 0.3722, 0.6839], ["O", 0.8783, 0.4287, 0.5575], ["O", 0.4491, 0.7481, 0.6661], ["Hf", 0.5218, 0.2955, 0.5272], ["O", 0.7045, 0.8067, 0.721], ["O", 0.533, 0.5601, 0.7496], ["O", 0.1781, 0.9245, 0.7972], ["O", 0.3982, 0.1227, 0.8122], ["Al", 0.0741, 0.9701, 0.6643], ["Hf", 0.3455, 0.5502, 0.5654], ["Hf", 0.7849, 0.814, 0.7855], ["O", 0.1125, 0.0003, 0.8862], ["Al", 0.8005, 0.0872, 0.4751], ["O", 0.8661, 0.9492, 0.8239], ["Hf", 0.1545, 0.7718, 0.7528], ["Hf", 0.6544, 0.2041, 0.6366], ["O", 0.3235, 0.8069, 0.9551], ["O", 0.0503, 0.8561, 0.9775], ["O", 0.2134, 0.0928, 0.6609], ["O", 0.8476, 0.989, 0.5237], ["O", 0.0442, 0.2281, 0.8123], ["O", 0.7944, 0.0852, 0.602]]}, "definitions": "The barrier for holes is the channel's valence edge less the insulator's, and that for electrons is the insulator's conduction edge less the channel's. By our own rule, the glass's valence edge passes over one filled level for every 20 anions, which in oxides usually puts it 0.2 to 0.7 eV under the highest, and with nitrogen can put it further. Its conduction edge passes over up to as many empty levels that are spread over fewer than ten atoms.", "run_times": ["r²SCAN and HSE06 on the channel's crystal in our DFT code (8 atoms): 9 s on 16 vCPUs (AMD EPYC).", "melt, quench and vibrations of the glass with PET-MAD, 6 runs (116 atoms): 1,861 to 2,797 s each on 4 vCPUs (AMD EPYC).", "r²SCAN relaxation of the glass in our DFT code, 6 runs (116 atoms): 190 to 754 s each on 16 vCPUs (AMD EPYC, Intel Xeon).", "levels of the glass in our DFT code, once with HSE06 and twice with dielectric-dependent PBE0, 6 runs (116 atoms): 586 to 992 s each on 16 vCPUs (AMD EPYC, Intel Xeon).", "melt and quench of the insulator on the channel with PET-MAD, 10 runs (237 atoms): 567 to 1,120 s each on 16 vCPUs (AMD EPYC, Intel Xeon).", "r²SCAN relaxation of the stack in our DFT code, 10 runs (237 atoms): 98 to 261 s each on 16 vCPUs (AMD EPYC, Intel Xeon)."]}